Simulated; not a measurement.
{"material": "amorphous Sn₇₃Zr₂₇ oxide", "nominal_atomic_percent": {"O": 66.67, "Sn": 24.33, "Zr": 9.0}, "how_its_cells_were_made": "The learned potential PET-MAD-S 1.6 cooled 6 melts of about 100 atoms (starting temperature 3600 to 4200 K) at 82 to 240 K/ps, with its pressure corrected to DFT's, to 45% of their starting temperature, and then to 300 K in a few ps. VASP, in r²SCAN+rVV10 without spin, then relaxed each glass's atoms and volume at 0 K. Springs kept the hot anions from pairing. So fast a quench leaves more disorder than a real glass has, and the composition may really crystallise or unmix.", "cell": "Number 4 of 6. One cell's values scatter about the glass's.", "atoms_in_the_cell": {"O": 68, "Sn": 25, "Zr": 9}, "structure": {"method": "A learned potential's quench, last relaxed in r²SCAN+rVV10 by our DFT code.", "cubic_cell_side_angstrom": 11.016, "positions_angstrom": {"O": [[2.92, 3.68, 6.67], [10.81, 1.28, 8.04], [10.61, 2.39, 1.26], [3.73, 7.59, 10.06], [5.12, 1.87, 0.46], [2.93, 5.97, 7.97], [5.84, 8.48, 3.68], [2.75, 9.13, 2.91], [1.51, 4.31, 10.63], [2.71, 5.75, 4.94], [10.22, 6.79, 2.48], [2.13, 0.93, 5.13], [6.85, 10.87, 4.04], [1.56, 4.26, 2.77], [3.42, 6.76, 2.67], [10.4, 10.68, 5.72], [8.69, 3.75, 7.72], [4.12, 2.91, 4.19], [7.07, 3.76, 0.21], [3.85, 3.68, 1.62], [10.03, 7.1, 10.65], [3.55, 10.43, 0.61], [7.87, 2.53, 5.13], [5.45, 5.24, 3.58], [5.31, 6.26, 6.56], [10.82, 4.68, 5.46], [3.93, 3.52, 9.22], [3.67, 8.88, 5.56], [3.88, 9.66, 8.25], [5.11, 0.47, 6.35], [1.93, 9.51, 9.84], [0.93, 8.58, 1.05], [8.97, 1.23, 2.84], [2.58, 1.54, 2.16], [10.0, 9.09, 8.28], [2.06, 1.65, 10.49], [8.99, 9.55, 3.79], [5.27, 8.33, 0.97], [8.54, 1.47, 0.13], [7.99, 6.11, 8.02], [6.26, 8.13, 8.64], [7.52, 6.39, 10.66], [8.19, 0.59, 6.83], [5.5, 3.22, 6.67], [10.69, 6.09, 7.76], [7.57, 10.61, 9.2], [0.64, 8.48, 4.39], [6.92, 2.48, 9.07], [7.62, 5.41, 5.39], [1.45, 7.31, 6.42], [0.35, 10.73, 2.6], [9.12, 7.46, 5.98], [9.51, 4.64, 10.69], [1.15, 7.28, 9.43], [5.16, 0.41, 9.34], [1.33, 9.58, 7.18], [7.49, 7.34, 2.17], [10.44, 10.74, 10.32], [6.52, 9.25, 6.36], [0.69, 4.0, 8.17], [6.69, 10.77, 1.13], [5.74, 5.2, 9.25], [8.46, 4.58, 2.54], [5.13, 5.75, 0.75], [6.55, 2.68, 2.67], [9.24, 9.5, 1.29], [4.28, 0.23, 3.58], [2.61, 1.29, 7.77]], "Sn": [[1.01, 0.44, 6.73], [11.01, 8.78, 10.23], [4.67, 1.86, 2.44], [5.24, 9.97, 4.9], [10.59, 8.71, 2.69], [9.39, 10.98, 8.49], [3.39, 4.73, 3.35], [9.3, 5.36, 6.51], [4.51, 4.8, 7.62], [8.44, 2.88, 1.54], [5.5, 6.92, 2.42], [10.0, 0.4, 1.2], [3.85, 2.0, 6.01], [8.67, 0.39, 4.71], [2.54, 7.72, 4.44], [6.68, 0.93, 10.54], [5.83, 10.04, 8.06], [5.69, 7.15, 10.31], [8.88, 6.28, 1.14], [10.76, 8.53, 6.34], [7.32, 2.41, 7.09], [7.81, 4.65, 9.47], [2.05, 2.93, 8.99], [7.07, 4.09, 4.04], [2.23, 11.0, 3.28]], "Zr": [[5.05, 3.91, 10.95], [3.0, 8.58, 0.76], [1.48, 3.07, 1.26], [7.34, 9.48, 2.43], [6.97, 7.23, 6.72], [2.62, 8.05, 8.21], [0.13, 5.54, 9.66], [1.37, 5.21, 6.53], [3.18, 0.06, 9.81]]}}, "density": {"method": "The volume that VASP's r²SCAN+rVV10 gave after the learned potential's quench.", "known_error": "It was 4% from the measured density (root mean square) in 45 oxide glasses and dense films.", "g_per_cm3": 6.06}, "thermal_conductivity": {"method": "Calculated by the harmonic theory of Allen and Feldman, in r²SCAN+rVV10 without spin, by our plane-wave PAW DFT code. That relaxed the cell's atoms again at its volume, to 0.003 eV/Å, and found its force constants by perturbation theory, at 500 eV and Γ. They were interpolated to 4×4×4 wavevectors, with the long-ranged forces of the Born charges. A mode's diffusivity sums its couplings to the others by the heat flux, and we gave that sum's delta function a Gaussian's standard deviation of 1.1 meV, which is four spacings of the lower half of the modes. The modes have Bose–Einstein statistics, and the structure is frozen at every temperature. Anharmonicity, the long free paths of sound waves, any electrons' heat and a film's interfaces are left out.", "known_error": "It usually reads low, and it failed its check on films. For about 55 bulk oxide glasses at room temperature, it gave a median 0.8 of the measured value, and 0.65 to 1.1 for eight in ten. About a quarter of those were measured as diffusivities, which we multiplied by our own heat capacities. For 19 oxide and nitride films the median was 0.8 too, but that range was 0.5 to 1.6, and it predicted the changes between one laboratory's films no better than assuming none. In–Zn and In–Ga–Zn oxides read 0.45 to 0.75, and no oxide of Hf or Zr could be checked. Other temperatures are nearly unchecked, and the cold values can be much lower still, as Si₃N₄'s was at 100 K.", "at_300_k_w_per_m_k": 0.826, "along_x_y_and_z_at_300_k_w_per_m_k": [0.867, 0.806, 0.806], "by_temperature_w_per_m_k": {"100 K": 0.425, "150 K": 0.579, "200 K": 0.69, "250 K": 0.77, "300 K": 0.826, "400 K": 0.897, "500 K": 0.936, "600 K": 0.96}}, "dielectric_response": {"method": "Perturbation theory in r²SCAN+rVV10 by our DFT code, on a shifted 2×2×2 mesh, with the ions' part from the harmonic modes at Γ. One soft mode can dominate that part in a cell.", "known_error": "These weren't themselves checked against measurements. In 356 oxide cells both constants were a median 2% above those of a method in VASP, whose static constant erred by about 25% against measured oxides. That one was 1.6 to 1.8 times too high for five of nine films with much La or Zr, and only 0.4 to 0.6 of the four highest measured constants, those of Nb₂O₅, SrTa₂O₆, LaLuO₃ and a bismuth borate.", "electronic_dielectric_constant": 4.24, "static_dielectric_constant": 13.8, "mean_born_charges_e": {"O": -2.17, "Sn": 4.15, "Zr": 4.85}}, "notes_on_the_results": {"remarks": ["2 of the 6 melts showed Bragg peaks at first, and ended amorphous only when cooled again, faster."]}, "run_times": ["r²SCAN+rVV10 relaxation, perturbation theory with a field and Allen–Feldman sums in our DFT code (102 atoms): 615 s on 16 vCPUs (AMD EPYC)."]}